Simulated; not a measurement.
{"formula": "RhSbTe", "space_group": "P2_13", "property": "piezoelectric response", "method": {"name": "r²SCAN, from the Berry phases and stresses of strained cells, the Born charges and the vibrations at Γ, at 0 K", "program": "dft", "known_error": "In our tests of r²SCAN on three crystals like wurtzite, d₃₃ was 2 to 20% from the measured one, and a soft crystal's coefficients, or those whose electrons' and atoms' parts largely cancel, can be much further off."}, "notes": ["The coefficients are the independent ones of one domain, in Voigt's notation, with x along a and y in the plane of a and b. e is for a held strain, and d for a free crystal. Both change sign in the inverted crystal.", "The values leave out spin–orbit coupling."], "caution": "The crystal's structure or ground state is in some doubt; see the notes after the results.", "values": {"largest_longitudinal_e_C_per_m2": 0.22, "largest_longitudinal_d_pC_per_N": 1.8, "largest_shear_d_pC_per_N": 3.1, "size_of_hydrostatic_d_pC_per_N": 0.0, "largest_longitudinal_g_mV_m_per_N": 6.9, "largest_thickness_coupling_k2_percent": 0.1, "largest_shear_thickness_coupling_k2_percent": 0.2, "largest_clamped_film_e31f_C_per_m2": 0.23, "largest_harvesting_figure_GPa": 0.21, "e_C_per_m2": {"e14": 0.19}, "d_pC_per_N": {"d14": 3.1}, "elastic_constants_GPa": {"C11": 236, "C12": 52.5, "C44": 62.1}}, "structure": {"cell": {"a": 6.448}, "sites": [["Rh", "4a", 0.0021, 0.0021, 0.0021], ["Sb", "4a", 0.6266, 0.6266, 0.6266], ["Te", "4a", 0.3738, 0.3738, 0.3738]], "relaxed_in": "r²SCAN", "starting_structure": "a calculated one from the Materials Project"}, "ground_state": {"method": "r²SCAN", "program": "dft", "energy_above_hull_meV_per_atom": 0, "magnetic_order": "none"}, "notes_on_the_results": {"notes": ["The longitudinal e is largest in size along [111], at +0.22 C/m². Of that, +0.10 comes from the electrons with the atoms held, and +0.12 from the atoms' shifts, to which the vibration at 147 cm⁻¹ (50% Te and 49% Sb, by kinetic energy) gives +0.15.", "A plate's most nearly longitudinal thickness vibration has a coupling k² of up to 0.1%, with the plate's normal along [111]. Along it, the static permittivity with the cell held is 29.5, and the stiffness against stretching is 196 GPa. A shear thickness vibration's k² is up to 0.2%, with the normal along (x, y, z) = (0.71, 0.00, 0.71). Its motion is along (x, y, z) = (0.00, 1.00, 0.00), with an e of 0.19 C/m² in size and a stiffness at zero field of 62.1 GPa. The static permittivity along that normal is 29.5.", "In a film that its substrate holds in the plane, the transverse coefficient e₃₁,f, which is the charge on its faces for a stretch in the plane, is up to 0.23 C/m² in size, with the film's normal along (x, y, z) = (0.39, 0.39, 0.83). With that normal, e₃₁,f is −0.23 C/m² for a stretch along (x, y, z) = (0.71, −0.71, 0.00), against −0.05 for one across that. Of the −0.23, −0.11 comes from the electrons with the atoms held, and −0.12 from the atoms' shifts, to which the vibration at 147 cm⁻¹ (50% Te and 49% Sb, by kinetic energy) gives −0.16. The harvesting figure e₃₁,f²/ε is up to 0.21 GPa, with the normal along (x, y, z) = (0.39, 0.39, 0.83), where the film's relative permittivity is 29.5.", "In size, the largest longitudinal d is 1.8 pC/N, along [111]. The largest voltage coefficient g of a plate with electrodes on its faces, which is d over the free crystal's permittivity, both along its normal, is 6.9 mV m/N, along [111]. The largest shear coefficient of any cut is 3.1 pC/N in size, with the field along [001], and the shear in the plane normal to the field. The crystal isn't polar, so an equal pressure on all sides gives no polarisation.", "The remaining notes are on the crystal's structure and ground state.", "Without spin–orbit coupling, a narrow gap in r²SCAN of a compound of Sb, Te, Hg or Tl can be too wide as well as too narrow."]}, "run_times": {"this_property": ["r²SCAN DFPT Γ-point phonons, permittivity and Born charges with their ground state (12 atoms, 128 k-points, further k-points of its own for the field's response): 7 s on one H100 GPU.", "r²SCAN single point with Berry-phase polarisation, 3 runs (12 atoms, 7×7×7 k-mesh): 17 s to 1.7 min each on 4 vCPUs (Intel Xeon 6975P-C), summing to 3.6 min.", "Together these used 14 vCPU-minutes and 7 s of an H100."]}}